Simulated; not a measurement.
{"material": "amorphous Nb₄₃Ti₄₀La₁₇ oxide", "family": "optical oxide films and glasses", "design": {"base": "Nb", "second": "La", "second_percent": 17, "third": "Ti", "third_percent": 40, "fourth": null, "fourth_percent": 0}, "nominal_atomic_percent": {"La": 5.43, "Nb": 13.74, "O": 68.05, "Ti": 12.78}, "method": "One cell of this glass, which learned potentials quenched from the melt and DFT then relaxed. One cell's values scatter about the glass's. Springs kept the hot anions from pairing. So fast a quench leaves more disorder than a real glass has, and the composition may really crystallise or unmix. VASP then calculated the cells in r²SCAN+rVV10 at one k-point, without spin. A cell counts as relaxed if no force is over 0.15 eV/Å. A learned potential proposes how the ions follow a strain or a field, and directions in which it slides are pinned. That can leave one cell's modulus a fifth too high. The moduli are Voigt's averages, an upper bound. Neighbours are counted within 1.32 times the cation's usual distance to its three nearest anions, and their means are over the cations. The mean bond length averages each kind of bond's median. The formation energy is from the elements' crystals and molecules, whose runs had their own cutoff and k-meshes, with no correction. The electrons' responses are plain r²SCAN's. The spectrum is of independent electrons on a finer mesh, with the empty bands raised by HSE06's shift. Tauc's line is fitted where α is 30,000 to 200,000 per cm, and no gap is given where it ends well below the cells' lowest transitions. The index is at 633 nm, from ε∞ in a finite field, with that spectrum's dispersion.", "check_against_measurements": {"summary": "Against measurements on dense films and bulk glasses of oxides and oxynitrides, this method's mean error, and its root-mean-square error in a change, were: density 1% low and 5% (45 cases); Young's modulus 18% low and 21% (29 cases); index 1% high and 3% (34 cases); dielectric constant κ 3% low and 37% (76 cases); Tauc gap 13% low and 23% (31 cases, and 1 with no value). Over amorphous materials of all sorts, they were 1% high and 2% for 50 bond lengths, and 1% high and 13% for 53 coordination numbers. No formation energy or thermal conductivity was compared.", "properties": {"density": {"bar": "met", "least_change_taken_as_resolved": "12%"}, "Young's modulus": {"bar": "missed, with an error in a change of 21% (23% among films), against a bar of 11% and 64% for predicting no change", "least_change_taken_as_resolved": "26%"}, "refractive index": {"bar": "missed, with an error in a change of 4.1% among films, against a bar of 3.5% and 19% for predicting no change", "least_change_taken_as_resolved": "7%"}, "dielectric constant κ": {"bar": "missed, with an error in a change of 37% (45% among films), against a bar of 15% and 90% for predicting no change", "least_change_taken_as_resolved": "57%"}, "Tauc gap": {"bar": "missed, with an error in a change of 23%, against a bar of 9% and 39% for predicting no change", "least_change_taken_as_resolved": "26%"}, "mean bond length": {"bar": "missed, with an error in a change of 2.7% among films, against a bar of 2% and 22% for predicting no change", "least_change_taken_as_resolved": "4%"}, "mean coordination number": {"bar": "missed, with an error in a change of 13% (15% among films), against a bar of 10% and 69% for predicting no change", "least_change_taken_as_resolved": "17%"}}}, "atoms_in_the_cell": {"La": 5, "Nb": 15, "O": 71, "Ti": 13}, "density_g_per_cm3": 4.614, "mean_coordination": 5.758, "mean_bond_length_angstrom": 2.059, "formation_energy_ev_per_atom": -3.152, "failures": ["It gave no elastic constants. They came out unstable, which this method's noise can cause."], "structure_from_the_learned_potential": {"cubic_cell_side_angstrom": 11.124, "positions_angstrom": {"La": [[1.102, 0.748, 8.71], [10.588, 7.733, 10.003], [6.743, 0.962, 5.499], [1.985, 6.054, 1.028], [2.132, 9.833, 1.613]], "Nb": [[7.033, 7.303, 9.948], [1.635, 4.187, 9.248], [9.504, 2.883, 7.75], [0.007, 8.55, 6.535], [7.06, 8.677, 6.351], [10.355, 4.164, 2.879], [4.405, 1.61, 7.763], [4.491, 9.076, 4.544], [8.005, 7.007, 3.728], [2.559, 0.911, 4.628], [5.196, 6.023, 2.699], [8.384, 4.286, 11.06], [1.369, 1.93, 1.053], [6.107, 10.678, 9.667], [9.129, 9.587, 1.571]], "O": [[9.594, 8.244, 7.688], [0.205, 3.774, 4.596], [1.75, 5.275, 7.579], [9.153, 8.243, 3.091], [3.991, 0.868, 6.06], [4.383, 5.154, 6.396], [0.464, 5.88, 3.08], [10.853, 10.351, 6.821], [7.857, 2.902, 0.962], [0.624, 5.502, 10.073], [3.71, 7.369, 8.036], [6.876, 6.89, 2.247], [7.084, 7.65, 8.003], [3.006, 7.7, 5.335], [1.245, 0.362, 0.094], [9.758, 4.883, 7.081], [1.271, 1.003, 5.768], [11.104, 6.59, 5.881], [6.37, 0.522, 0.12], [5.421, 10.687, 3.952], [9.817, 4.865, 0.977], [0.88, 2.771, 10.264], [7.882, 10.374, 9.217], [8.058, 10.215, 6.443], [8.853, 3.035, 3.229], [3.044, 2.775, 4.315], [8.299, 8.21, 10.992], [1.983, 5.433, 5.18], [5.929, 0.281, 7.855], [3.147, 4.736, 10.204], [5.531, 3.31, 10.517], [10.646, 10.009, 9.409], [2.854, 2.532, 8.311], [4.564, 7.909, 3.144], [2.815, 10.286, 8.58], [5.715, 8.86, 9.974], [1.311, 3.844, 2.093], [9.062, 5.469, 3.6], [4.418, 6.287, 0.867], [5.469, 6.148, 9.393], [7.023, 5.6, 0.016], [3.149, 2.41, 0.666], [0.307, 3.203, 7.599], [5.56, 2.842, 7.075], [2.087, 8.155, 10.643], [8.66, 6.225, 9.301], [7.44, 1.028, 3.075], [6.268, 3.088, 4.521], [1.791, 0.964, 2.702], [7.169, 9.672, 1.822], [6.103, 5.747, 4.452], [7.162, 5.037, 7.035], [5.221, 9.159, 6.369], [2.917, 10.132, 4.161], [0.467, 8.71, 4.695], [3.382, 5.319, 3.05], [8.478, 2.392, 6.371], [8.289, 7.155, 5.766], [5.4, 1.824, 2.022], [1.186, 8.114, 7.932], [8.694, 3.463, 9.374], [6.664, 8.455, 4.51], [8.997, 0.188, 0.714], [2.002, 7.785, 2.608], [10.646, 2.34, 1.75], [5.881, 4.37, 2.107], [4.468, 0.89, 9.704], [9.819, 10.82, 2.952], [9.831, 1.113, 8.357], [4.317, 10.541, 1.369], [10.729, 8.835, 0.919]], "Ti": [[9.435, 10.37, 8.199], [9.178, 1.208, 2.21], [6.782, 2.87, 2.752], [1.333, 7.168, 4.157], [2.715, 8.574, 8.97], [0.405, 4.84, 6.238], [5.008, 5.094, 10.682], [8.473, 6.181, 7.4], [5.933, 4.451, 5.846], [2.12, 4.188, 3.769], [3.121, 6.371, 6.665], [5.919, 10.946, 2.09], [4.846, 1.864, 0.193]]}}, "structure_relaxed_by_dft": {"cubic_cell_side_angstrom": 11.144, "positions_angstrom": {"La": [[1.094, 0.783, 8.898], [10.669, 7.783, 9.984], [6.623, 0.918, 5.534], [2.035, 6.006, 1.011], [2.157, 9.817, 1.581]], "Nb": [[7.088, 7.344, 10.037], [1.574, 4.209, 9.223], [9.452, 3.007, 7.738], [11.099, 8.511, 6.429], [6.945, 8.642, 6.396], [10.372, 4.21, 2.856], [4.315, 1.504, 7.823], [4.501, 9.033, 4.472], [8.039, 7.055, 3.764], [2.554, 0.813, 4.673], [5.221, 5.968, 2.79], [8.301, 4.281, 11.085], [1.414, 1.944, 1.11], [6.126, 10.752, 9.746], [9.169, 9.625, 1.564]], "O": [[9.843, 7.723, 7.692], [0.204, 3.764, 4.588], [1.703, 5.399, 7.594], [9.196, 8.266, 3.101], [3.976, 0.777, 6.048], [4.395, 5.152, 6.579], [0.481, 5.844, 3.049], [10.372, 10.193, 6.535], [7.866, 2.881, 0.984], [0.622, 5.531, 10.108], [3.687, 7.445, 8.04], [6.892, 6.886, 2.32], [7.227, 7.75, 8.094], [3.065, 7.604, 5.249], [1.277, 0.372, 0.11], [9.753, 4.885, 6.996], [1.23, 0.819, 5.786], [0.025, 6.573, 5.722], [6.407, 0.601, 0.183], [5.401, 10.693, 3.938], [9.762, 4.811, 0.971], [0.907, 2.812, 10.345], [7.897, 10.606, 9.261], [7.877, 10.202, 6.575], [8.865, 3.041, 3.252], [3.004, 2.706, 4.372], [8.395, 8.278, 11.016], [2.039, 5.353, 5.202], [5.801, 0.154, 7.891], [3.162, 4.74, 10.09], [5.659, 3.437, 10.612], [10.6, 10.027, 9.189], [2.79, 2.492, 8.319], [4.578, 7.903, 3.051], [2.972, 10.517, 8.559], [5.812, 8.921, 10.064], [1.342, 3.841, 2.073], [9.094, 5.487, 3.603], [4.421, 6.187, 0.871], [5.523, 6.278, 9.379], [7.011, 5.681, 0.077], [3.197, 2.458, 0.703], [0.305, 3.314, 7.649], [5.471, 2.758, 7.12], [2.068, 8.291, 10.501], [8.654, 6.159, 9.39], [7.471, 1.014, 3.124], [6.331, 3.097, 4.609], [1.829, 0.937, 2.696], [7.213, 9.699, 1.813], [5.992, 5.745, 4.551], [7.179, 5.058, 7.069], [5.106, 9.054, 6.355], [2.918, 10.088, 4.111], [0.566, 8.689, 4.631], [3.393, 5.286, 3.068], [8.381, 2.35, 6.478], [8.248, 7.197, 5.8], [5.433, 1.835, 2.094], [1.281, 8.453, 7.741], [8.661, 3.435, 9.389], [6.643, 8.475, 4.507], [9.06, 0.214, 0.733], [2.002, 7.743, 2.528], [10.699, 2.332, 1.815], [5.978, 4.363, 2.211], [4.569, 1.034, 9.791], [9.843, 10.837, 2.986], [9.971, 1.211, 8.282], [4.361, 10.532, 1.349], [10.794, 8.933, 0.889]], "Ti": [[9.361, 10.64, 8.102], [9.22, 1.21, 2.26], [6.873, 2.87, 2.849], [1.397, 7.128, 4.13], [2.754, 8.756, 8.869], [0.431, 4.837, 6.207], [4.971, 5.168, 10.599], [8.564, 6.24, 7.492], [5.934, 4.403, 5.988], [2.138, 4.126, 3.782], [3.133, 6.377, 6.691], [5.939, 10.971, 2.083], [4.938, 1.992, 0.272]]}}, "run_times": ["melt and quench on the learned potential PET-MAD-S 1.6 (with VASP's single points, to correct its pressure), 6 runs (97 to 104 atoms): 6,178 to 9,498 s each on 4 vCPUs (AMD EPYC).", "r²SCAN+rVV10 relaxation in VASP, 6 runs (97 to 104 atoms): 506 to 2,492 s each on 16 vCPUs (AMD EPYC, Intel Xeon).", "r²SCAN response to a field in VASP, 4 runs (97 to 103 atoms): 3,364 to 4,449 s each on 16 vCPUs (AMD EPYC, Intel Xeon).", "r²SCAN response to a field in VASP (again, by damped steps, as the Born charges had missed their sum rule) (103 atoms): 4,539 s on 16 vCPUs (AMD EPYC).", "r²SCAN+rVV10 force constants in VASP, 4 runs (97 to 103 atoms): 1,006 to 1,416 s each on 16 vCPUs (AMD EPYC).", "r²SCAN+rVV10 elastic constants in VASP, 5 runs (97 to 103 atoms): 1,824 to 2,869 s each on 16 vCPUs (AMD EPYC, Intel Xeon).", "HSE06 levels in VASP, 4 runs (97 to 103 atoms): 275 to 580 s each on 16 vCPUs (AMD EPYC, Intel Xeon).", "r²SCAN optical spectrum in VASP, 4 runs (97 to 103 atoms): 983 to 1,464 s each on 16 vCPUs (AMD EPYC).", "r²SCAN+rVV10 elastic constants in VASP, with no result: 4,559 s on 16 vCPUs (AMD EPYC)."]}